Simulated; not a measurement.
{"formula": "YCu3Mn4O12", "space_group": "Im-3", "property": "relaxed structure and formation energy", "method": {"name": "r²SCAN+U (U = 1.7 eV on Mn)", "program": "dft", "known_error": "On oxides and halides with a U in our tests, it missed measured formation enthalpies by 0.03 eV per atom and volumes by 1% on average. Its competing phases and elements may have used any of our builds. Put on one zero, their energies agreed within 0.13 meV per atom in nine of ten, but about one magnetic run in fifty ended in another state."}, "notes": ["A learned potential took the relaxation's first steps, and DFT finished it. No distortion of lower symmetry was looked for, except any that an order of spins or orbitals brings, so the crystal may be unstable against one.", "The hull is built from a list of measured and predicted phases of these elements, in the same method. Most of those were relaxed by a learned potential and then loosely by DFT, which in a few left the potential's cell as it was.", "The energies of the metals with a U, and of O₂, F₂ and Cl₂, each have a shift that is fitted to measured formation enthalpies.", "The states at the Fermi level are averaged over about 0.1 eV.", "The formation energy is relative to hcp Y (ferromagnetic in r²SCAN, unlike the real metal; the moments lower that metal by about 40 meV per Y atom), fcc Cu, Mn's fitted energy and O₂'s fitted energy.", "r²SCAN binds monovalent Cu in oxides too weakly against divalent Cu and the metal, by about 0.1 eV for each Cu atom in our test against measurement. So it makes Cu₂O unstable against CuO and Cu, though the real one is stable.", "r²SCAN+U can choose the wrong magnetic order, or give one to a crystal that really has none."], "caution": "Some of these results are doubtful; see the notes after them.", "structure": {"cell": {"a": 7.256}, "sites": [["Y", "2a", 0, 0, 0], ["Cu", "6b", 0, 0.5, 0.5], ["Mn", "8c", 0.25, 0.25, 0.25], ["O", "24g", 0, 0.1772, 0.298]], "relaxed_in": "r²SCAN+U (U = 1.7 eV on Mn)", "before_relaxation": {"source": "a measured one from the Crystallography Open Database", "space_group": "Im-3", "cell": {"a": 7.254}, "sites": [["Y", "2a", 0, 0, 0], ["Cu", "6b", 0, 0.5, 0.5], ["Mn", "8c", 0.25, 0.25, 0.25], ["O", "24g", 0, 0.1799, 0.3005]]}}, "values": {"formation_energy_eV_per_atom": -1.862, "energy_above_hull_meV_per_atom": 11, "band_gap_eV": 0.0, "states_at_fermi_level_per_eV_per_atom": 0.17, "unenhanced_sommerfeld_coefficient_mJ_per_K2_per_mol_of_atoms": 0.4, "density_g_per_cm3": 6.01, "volume_Å3_per_atom": 9.55, "magnetic_order": "ferrimagnetic", "kind_of_order_is_decided_in_this_method": true, "net_moment_μB_per_formula_unit": 10.0, "dimensions_of_bonding": 3, "is_polar": false, "nearest_neighbours_Å": {"Mn–O": 1.92, "Cu–O": 1.95, "Y–O": 2.52}, "neighbours": {"Y": "12 O at 2.52 Å [YO₁₂ icosahedron]", "Cu": "8 O (4 at 1.95 and 4 at 2.76 Å) [CuO₄ square, angles 83 to 97°; 4 more O at 3.19 Å]", "Mn": "6 O at 1.92 Å [MnO₆ octahedron]", "O": "2 Mn at 1.92 Å, 2 Cu at 1.95 and 2.76 Å and 1 Y at 2.52 Å"}, "shortest_distances_of_other_pairs_Å": {"Y–Mn": 3.14, "Cu–Mn": 3.14, "Y–Cu": 3.63, "Cu–Cu": 3.63, "Mn–Mn": 3.63}, "lowest_mixture_of_other_formulas": [{"formula": "YMn2O5", "space_group": "Pbam", "share_of_atoms": 0.4, "formation_energy_eV_per_atom": -2.673, "structure_is_from": "the Materials Project"}, {"formula": "CuO", "space_group": "C2/c", "share_of_atoms": 0.3, "formation_energy_eV_per_atom": -0.845, "structure_is_from": "the Materials Project"}, {"formula": "MnO2", "space_group": "P4_2/mnm", "share_of_atoms": 0.3, "formation_energy_eV_per_atom": -1.836, "structure_is_from": "the Materials Project"}], "energy_above_that_mixture_meV_per_atom": 11}, "measured": ["Measured at an unlisted temperature: a = 7.254 Å (Collomb et al., Journal of Magnetism and Magnetic Materials, 1983; COD 1008219). The relaxed volume is 0.1% larger. In the measured cell, the relaxed fractional coordinates put every atom within 0.03 Å of its measured place.", "Measured: saturation moment per atom 0.47 μB (distorted perovskite, NaMn7O12 type, 4.2 K, magnetisation isotherms).", "Measured: saturation moment per atom 0.47 μB.", "Measured: volume 9.63 Å³/atom (diffraction)."], "notes_on_the_results": {"notes": ["Through its 12 O, Y shares faces with 8 Mn, edges with 6 Cu, and corners with 12 Cu. Through its 8 O, Cu shares edges with 2 Y, 4 Cu and 8 Mn, and corners with 4 Y. Through its 6 O, Mn shares faces with 2 Y, edges with 6 Cu, and corners with 6 Mn (Mn–O–Mn 142°).", "No other structure of this formula was found to lie lower.", "The relaxed crystal is itself among the listed phases, and the Materials Project or the COD lists a sample in its space group.", "Occupations of the d shells' natural orbitals, out of 1 for each spin, with U = 1.7 eV on Mn: Mn, majority 0.99 × 3, 0.57 × 2 and minority 0.27 × 2, 0.13, 0.11 × 2.", "The electrons with a U may settle in several states, and this is the lowest that a search found in this cell.", "The crystal comes out as a metal with its U, which suits insulators: a U favours moments, and an order of charges or orbitals that would open a gap can be missed."]}, "run_times": {"relaxation_and_ground_state": ["r²SCAN+U single point, 10 runs (20 atoms, spin-polarised): from 6 s (3×3×3 k-mesh, light settings) to 25 s (4×4×4 k-mesh) on 4 vCPUs, summing to 2.1 min.", "r²SCAN+U single point, 14 runs (spin-polarised): from 10 s (20 atoms, 8×8×8 k-mesh) to 60 s (40 atoms, 108 k-points, light settings) on 16 vCPUs, summing to 6.5 min.", "r²SCAN+U search for the lowest filling of the orbitals, 2 runs (20 atoms, 3×3×3 k-mesh, spin-polarised, light settings): 9 to 20 s each on 4 vCPUs (AMD EPYC).", "r²SCAN+U single point, 4 runs (20 atoms, 4×4×4 k-mesh, spin-polarised): 54 to 57 s each on 4 vCPUs (Intel Xeon), summing to 3.7 min.", "r²SCAN+U relaxation, 2 runs (20 atoms, 6×6×6 k-mesh, spin-polarised): 13 s (6 steps) and 13 s (5 steps) on 16 vCPUs (AMD EPYC).", "r²SCAN+U single point with band energies, 3 runs (20 atoms, 8×8×8 k-mesh, spin-polarised): from 10 s (bands at 19 k-points) to 22 s (bands at 90 k-points) on 16 vCPUs (AMD EPYC), summing to 47 s.", "Together these used 2.5 vCPU-hours."]}}